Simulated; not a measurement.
{"formula": "K3GaS3", "space_group": "P2_1/c", "property": "lattice thermal conductivity", "of": {"temperature_K": 600}, "method": {"name": "the phonons' Boltzmann equation with three-phonon, four-phonon and isotope scattering, and wave-like tunnelling between branches, on forces from r²SCAN+rVV10", "program": "The DFT code, phono3py 4.13 and FourPhonon 1.3, with our own scripts for the force constants", "known_error": "In our tests near 300 K, some in PBEsol, crystals that were too anharmonic for this method or had imaginary modes came out at 0.3 to 4 times the measured value."}, "notes": ["The crystal is taken as perfectly ordered, and any mixing of its elements on one kind of site, as in a solid solution, would usually lower the conductivity, and greatly if their masses differ widely.", "An element's sites are numbered in the order in which the structure lists them.", "Wavevectors q are in the reciprocal axes of the conventional cell.", "The remaining notes are on the crystal's structure and ground state.", "The gap in r²SCAN+rVV10 is typically 20 to 30% too narrow, by our tests."], "caution": "Some of these results are doubtful; see the notes after them.", "values": {"conductivity_W_per_m_K": null}, "structure": {"cell": {"a": 7.695, "b": 12.374, "c": 10.015, "beta": 127.35}, "sites": [["K", "4e", 0.1224, 0.1234, 0.4752], ["K", "4e", 0.1586, 0.093, 0.8909], ["K", "4e", 0.3625, 0.6864, 0.5746], ["Ga", "4e", 0.4359, 0.0618, 0.3357], ["S", "4e", 0.1535, 0.1786, 0.1894], ["S", "4e", 0.3448, 0.6075, 0.8767], ["S", "4e", 0.3725, 0.5504, 0.2652]], "relaxed_in": "r²SCAN+rVV10", "starting_structure": "a calculated one from the Materials Project"}, "ground_state": {"method": "r²SCAN+rVV10", "program": "dft", "energy_above_hull_meV_per_atom": 0, "magnetic_order": "none"}, "notes_on_the_results": {"notes": ["The conductivity isn't settled, since in displacements as large as thermal motion's at 600 K the cubic forces are 34.3% of the harmonic ones, and we trust force constants of the lattice at rest only up to 30%. The fitted force constants give no imaginary phonon.", "Its phonons' widths are on average 24.8% of their frequencies, counting none as over 100%, where we trust this perturbation theory only up to 8%. Without four-phonon scattering, whose calculated rates are unsure once they are so high, the mean width would be 13.9%. The solution itself came to 0.36 W/(m K), as a mean over directions. That and the figures below may be far off, and count as no values. In our tests, crystals that were too anharmonic mostly came out at 0.4 to 0.9 times their measured conductivities, but CuI at 4 times. The force constants were fitted to the forces in 70 randomly displaced supercells, with Born charges found by perturbation theory with r²SCAN.", "By direction, the solution came to 0.38 W/(m K) along a, 0.30 along b and 0.38 along c, and its principal values are 0.30, 0.38 and 0.39. The lowest lies along b.", "The heat capacity is 1.50 MJ/(m³ K). In displacements as large as classical thermal motion's, the cubic forces are 34% of the harmonic ones. The strongest bonds set that figure, which says little of a loosely held atom. Over all the modes, most of which carry little heat, the phonons' widths are on average 24.8% of their frequencies, and would be 13.9% without four-phonon scattering. Four-phonon collisions make 42% of the scattering of those that carry the heat.", "Half of the heat is carried by phonons below 78 cm⁻¹, and nine tenths below 355, in a spectrum that reaches 386 and whose widest gap runs from 229 to 269. Half is carried by free paths of over 0.28 nm, in modes that hold 5.8% of the heat capacity. Half is carried by phonons that are faster than 1.0 km/s, and half by those that live longer than 0.28 ps. These medians follow whichever modes still carry the heat, so more scattering can raise them.", "By frequency, in steps of 50 cm⁻¹ from zero, the shares of the heat are 37, 20, 16, 6, 3, 3, 4 and 10%. By branch, counted from the lowest at each wavevector, the first 6 carry 8, 16, 3, 2, 2 and 4%, and the other 78 together 65%.", "These are the 8 modes with the largest shares of the heat on this mesh of 175 wavevectors, each with its number of equivalent wavevectors, its frequency, speed and lifetime, and their joint share: branch 2 at q = (1/7, 0, 0), ×2, 17 cm⁻¹, 2.0 km/s, 4.3 ps, 4.3%; branch 2 at q = (1/7, 1/5, 0), ×4, 20 cm⁻¹, 2.0 km/s, 2.6 ps, 3.9%; branch 2 at q = (0, 1/5, 0), ×2, 11 cm⁻¹, 2.1 km/s, 2.3 ps, 1.6%; branch 2 at q = (1/7, 0, −1/5), ×2, 16 cm⁻¹, 2.2 km/s, 1.2 ps, 1.3%; branch 2 at q = (0, 1/5, 1/5), ×4, 23 cm⁻¹, 2.2 km/s, 0.62 ps, 1.2%; branch 2 at q = (0, 0, 1/5), ×2, 18 cm⁻¹, 2.1 km/s, 1.0 ps, 1.1%; branch 6 at q = (1/7, 1/5, 0), ×4, 41 cm⁻¹, 3.4 km/s, 0.25 ps, 1.1%; branch 1 at q = (1/7, 0, −1/5), ×2, 14 cm⁻¹, 1.9 km/s, 1.1 ps, 0.9%. The modes nearest Γ also stand for the longer waves that the mesh misses, so their shares, and those of the lowest frequencies, depend on the mesh. The four-phonon rates are sampled at random, so the lifetime and share of a mode that is scattered mostly that way can be far off.", "It would be 16% higher without four-phonon scattering, the same with one isotope of each element, and the same by relaxation times, which treat every collision as resisting the flow. Tunnelling between modes gives 85% of it, or 0.30 W/(m K), which is left out of the shares of the heat above. In grains of 100 nm, whose walls scatter every phonon, it is 0.35 W/(m K), or 97% as much. That includes 0.30 W/(m K) of tunnelling, which was calculated again with the walls' scattering added to the modes' widths. Of the heat in those grains, tunnelling aside, half is carried below 79 cm⁻¹ and nine tenths below 355, and the lowest three branches carry 27%. With tunnelling, the conductivity within such a grain is 0.38 W/(m K) along a, 0.30 along b and 0.38 along c. Tunnelling isn't calculated again for the mean values without four-phonon scattering and with one isotope of each element, but is held at 0.30 W/(m K).", "By the fitted force constants, the lowest optical mode at Γ is 28 cm⁻¹, with 67% of its kinetic energy on K (44% on K2 and 12% on K1) and 30% on S (21% on S1); and the lowest mode of the waves that double the cell, at q = (0, 1/2, 0), is 14 cm⁻¹, with 50% of its kinetic energy on K (24% on K2 and 13% on K3), 34% on S (17% on S1) and 16% on Ga. Under 40 cm⁻¹ the fit can be off by tens of cm⁻¹, and can hide a weak instability. A mode can be low because its atoms are heavy, so these shares needn't show which atom is held most loosely.", "At 600 K its phonons are strongly damped. Heat then also shifts their frequencies, which is left out, and can change the value by a third or more.", "A separate calculation of its harmonic spectrum, by frozen waves, found no imaginary mode at its own wavevectors."]}, "run_times": {"this_property": ["Drawing of randomly displaced supercells: 3 s on 4 vCPUs (AMD EPYC).", "r²SCAN+rVV10 single point, 74 runs: from 11 s (84 atoms, 4 k-points) to 75 s (140 atoms, 2×2×2 k-mesh) on 16 vCPUs, summing to 34 min.", "r²SCAN DFPT permittivity and Born charges with their ground state (28 atoms, 12 k-points, further k-points of its own for the field's response): 42 s on 16 vCPUs (AMD EPYC).", "phono3py and FourPhonon, phonon Boltzmann transport with three-phonon scattering and randomly sampled four-phonon processes, after a fit of force constants to given forces (28 atoms, 175 three-phonon q-points): 7.1 min on 16 vCPUs (Intel Xeon).", "Together these used 11 vCPU-hours."]}}